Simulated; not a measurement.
{"formula": "Mg2TeSe", "space_group": "I-42d", "property": "second-order optical susceptibility", "method": {"name": "r²SCAN perturbation theory to third order, for the electrons at low frequency with the ions held, on the structure from r²SCAN+rVV10", "program": "The DFT code, with our own scripts for the figures over directions", "known_error": "In our tests on 17 crystals with gaps over 1.5 eV in r²SCAN, a main entry was typically 15% from the one measured with infrared light and at worst 3 times it, in NaNO₂, and small entries were far rougher."}, "notes": ["The response has local fields but no excitons, and keeps r²SCAN's own gap, which is about 3.1 eV on its k-mesh, though a mesh can miss the band edges.", "d is half of χ⁽²⁾, in Voigt's notation with x, y and z along a, b and c. Symmetry, and Kleinman's at low frequency, gives the entries that aren't listed, and all change sign in the inverted crystal.", "A powder's d is Kurtz and Perry's root mean square over orientations, which ignores phase matching. The largest d is a size, without its sign.", "Miller's ratio is the powder's d over the cube of the mean linear susceptibility.", "A direction in square brackets is a lattice vector's.", "The values leave out spin–orbit coupling.", "The remaining notes are on the crystal's structure and ground state.", "The gap in r²SCAN+rVV10 is typically 20 to 30% too narrow, by our tests.", "With spin–orbit coupling a gap in r²SCAN+rVV10 is usually too narrow, so it needn't be nearer the real one than the gap without."], "values": {"powder_d_pm_per_V": 5.23, "largest_d_with_pump_and_harmonic_polarised_alike_pm_per_V": 7.14, "light_polarised_for_that_d": "along [221]", "d_pm_per_V": {"d14": -6.19}, "refractive_indices_for_light_polarised": {"across c": 2.161, "along c": 2.163}, "miller_ratio_pm_per_V": 0.106}, "structure": {"cell": {"a": 6.189, "c": 12.314}, "sites": [["Mg", "8d", 0.2773, 0.25, 0.125], ["Te", "4a", 0, 0, 0], ["Se", "4b", 0, 0, 0.5]], "relaxed_in": "r²SCAN+rVV10", "starting_structure": "a calculated one from the Alexandria database"}, "ground_state": {"method": "r²SCAN+rVV10", "program": "dft", "energy_above_hull_meV_per_atom": 22, "magnetic_order": "none"}, "notes_on_the_results": {"notes": ["The remaining notes are on the crystal's structure and ground state.", "An estimate puts this formula's other structure higher. It rests on a stored DFT result in the DFT code's r²SCAN, shifted by a fit to the scale of the DFT code's r²SCAN+rVV10. Only the shift depends on a structure that a learned potential relaxed."]}, "run_times": {"this_property": ["r²SCAN DFPT Raman tensors and χ⁽²⁾ with their ground state (8 atoms, 4×4×4 k-mesh, 6×6×6 k-mesh for the density and further k-points of its own for the field's response): 82 s on 16 vCPUs (AMD EPYC)."]}}